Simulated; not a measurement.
{"formula": "Ag2Ir3O8", "space_group": "C2/m", "property": "Mössbauer parameters", "of": {"nucleus": "193Ir"}, "method": {"name": "r²SCAN", "program": "dft", "known_error": "These runs use the DFT code's usual PAW data, as the ground state did."}, "notes": ["The hyperfine field rests on the calculated magnetic order, leaves out its orbital and dipolar parts, which can be as large, and isn't given as a value. It has hardly been tested at this nucleus, and may be several times off.", "Spin–orbit coupling is left out, which can move the gradients at and beside Ir. In our tests it moved some heavy elements' by next to nothing, and Bi's in Bi₂Se₃ by over half.", "The gradients are those of the magnetic state, whose order, uneven filling of the orbitals or slight distortion can give a site a gradient or an asymmetry that the structure's symmetry forbids.", "The remaining notes are on the crystal's structure and ground state.", "Without a U, r²SCAN can turn an insulating oxide or halide with moments into a metal.", "r²SCAN can give a metal moments that are too large, or that the real one lacks, and can choose the wrong order."], "caution": "The crystal's structure or ground state is in some doubt; see the notes after the results.", "structure": {"cell": {"a": 10.456, "b": 6.224, "c": 5.331, "beta": 101.18}, "sites": [["Ag", "4i", 0.3025, 0, 0.9373], ["Ir", "2a", 0, 0, 0], ["Ir", "4h", 0, 0.2573, 0.5], ["O", "4i", 0.0966, 0, 0.6994], ["O", "4i", 0.3955, 0, 0.3462], ["O", "8j", 0.0929, 0.2219, 0.2243]], "relaxed_in": "r²SCAN", "starting_structure": "a calculated one from the Alexandria database"}, "values": {"sites": {"Ir1": {"isomer_shift_mm_per_s": -0.68, "quadrupole_splitting_mm_per_s": 1.73, "Vzz_1e21_V_per_m2": 11.0, "asymmetry": 0.34, "Vzz_axis": "at 48° to its shortest bond (to O)", "contact_hyperfine_field_T": null}, "Ir2": {"isomer_shift_mm_per_s": -0.28, "quadrupole_splitting_mm_per_s": 1.16, "Vzz_1e21_V_per_m2": 7.55, "asymmetry": 0.01, "Vzz_axis": "at 57° to its shortest bond (to O)", "contact_hyperfine_field_T": null}}, "mean_isomer_shift_mm_per_s": -0.42}, "ground_state": {"method": "r²SCAN", "program": "dft", "energy_above_hull_meV_per_atom": 98, "magnetic_order": "antiferromagnetic", "kind_of_order_is_decided_in_this_method": false}, "notes_on_the_results": {"notes": ["The parameters are for atoms at rest. Velocities are for the γ ray of 73 keV. The splitting has the sign of eQVzz, for the ground level's tabulated quadrupole moment Q of +751 mb (Stone, IAEA, INDC(NDS)-0833, 2021). A site's number counts its element's sites in the structure's order.", "At Ir1 the calculation gives a contact hyperfine field of zero.", "At Ir2 the calculation gives a contact hyperfine field of size 21.9 T.", "By Löwdin's projections in the DFT code, Ir1's d orbitals hold 7.02 electrons, and dxy + dx²−y² − (dxz + dyz)/2 − dz² is +0.14, with z along the axis of Vzz; Ir2's d orbitals hold 6.91 electrons, and dxy + dx²−y² − (dxz + dyz)/2 − dz² is −0.13, with z along the axis of Vzz. These counts move charge from anions to cations, so they compare only between sites with like neighbours, and to about 0.03 electron. A positive imbalance makes Vzz more positive, but uneven p orbitals, which aren't counted, often outweigh it.", "The isomer shift is against Ir metal, from the density at the nucleus by a straight line that is fitted to the measured shifts of 7 sites. So few sites make the known error itself unsure, and five of them are complex ions, which we calculated in salts of our own choice.", "The remaining notes are on the crystal's structure and ground state.", "The magnetic order is undecided, since the lowest states are too close to rank with confidence.", "Spin–orbit coupling takes the ground state's density of states at the Fermi level from 0.41 to 0.61 per eV per atom. So large a change may come from a sharp peak, and is then unreliable.", "The moments vanish in a run with spin–orbit coupling, so the magnetic order that is given may exist only without it."]}, "run_times": {"this_property": ["r²SCAN single point with electric field gradients (26 atoms, 300 k-points, spin-polarised): 92 s on 16 vCPUs (Intel Xeon).", "r²SCAN single point with electric field gradients on a coarser k-mesh as a check (26 atoms, 144 k-points, spin-polarised): 72 s on 16 vCPUs (Intel Xeon).", "r²SCAN single point (26 atoms, 256 k-points, spin-polarised): 52 s on 16 vCPUs (AMD EPYC).", "Together these used 58 vCPU-minutes."]}}